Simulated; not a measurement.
{"title": "Al in place of Si, by its depth in H-covered Si(001)-2×1, strained by +3.0% in its plane", "sort": "surface segregation", "process": "epitaxy on Si from the vapour, or its doping, pretreatment or contamination", "equation": "Al (deep) + Si (shallow) → Al (shallow) + Si (deep)", "surface": "H-covered Si(001)-2×1, strained by +3.0% in its plane: rows of dimers, eight to a cell. Each dangling bond bears H.", "series": [{"series": "surface segregation, as the dopant changes (crystal: Si; face: (001)-2×1; cover: H; strain: strained by +3.0% in its plane)", "what_changes": "the dopant", "here": "Al"}, {"series": "surface segregation, as the strain changes (dopant: Al; crystal: Si; face: (001)-2×1; cover: H)", "what_changes": "the strain", "here": "strained by +3.0% in its plane"}, {"series": "surface segregation, as the cover changes (dopant: Al; crystal: Si; face: (001)-2×1; strain: strained by +3.0% in its plane)", "what_changes": "the cover", "here": "H"}], "method": {"slab": "The slab has 14 atomic layers, and was built, before its strain, at the bulk's r²SCAN+rVV10 lattice constants. Its lowest two layers are held, as is the underside's ending of H. The top's reconstruction and cover were chosen, and weren't tested against others. The dopant was relaxed from the lattice's sites. No other form, such as an interstitial, was searched for. For this record DFT relaxed all but the 64 held atoms of the slab's 272 (AlSi₂₂₃H₄₈), in a periodic cell of 15.84 by 15.84 Å at 90° (2.51 nm²) that is 32.5 Å high.", "dft": "Plane-wave PAW DFT in our DFT code, with a cutoff of 510 eV (around which the plane waves fade out), the single k-point (0.25, 0.25), Gaussian smearing of 0.02 eV and a dipole correction. Each gas is one molecule in a box, at the same cutoff. Structures were converged on r²SCAN+rVV10's own forces, to 0.03 eV/Å unless a doubt says otherwise, by our optimiser, in which a learned potential only chooses the next point. Each energy is then a single point with a search for lower electronic states, magnetic ones included. The values in HSE06-D3(BJ), rev-vdW-DF2 and RPBE are such single points on r²SCAN+rVV10's structures, and not those methods' own minima or saddles. RPBE has no dispersion term, so can put a state that dispersion binds, as it does a large adsorbed molecule, far too high.", "search": "Each slab was relaxed by DFT from the built lattice, with no search for rebuilt forms, so a lower form may exist."}, "known_errors": ["This sort of step missed our check against measurements. Against 6 measured segregation enthalpies on Si(001) and Ge(001), r²SCAN+rVV10 was off by 0.29 eV on average (53% of their mean size), and too low in 4. On the same structures the error was 0.30 eV (53%) in HSE06-D3(BJ), 0.26 eV (47%) in rev-vdW-DF2, 0.28 eV (51%) in RPBE. Of 9 differences over 0.3 eV between those cases, r²SCAN+rVV10 had the right sign in 8, and was off by 0.39 eV (72%) on average. The references are all one laboratory's, from growth that may not have reached equilibrium, and no compound was checked.", "On our structures, mostly of non-metals, VASP's single points repeated 133 of r²SCAN+rVV10's barriers to 0.008 eV on average (1% of their mean size), and 159 reaction energies to 0.012 eV (1%). A finer k-mesh moved such values by under 0.01 eV on average (under 1%), and by 0.17 eV at most.", "Segregation energies can depend more on the k-mesh than that average, where the dopant gives a carrier. A dopant can also give its carrier to the surface's own states, and its energy then needn't have levelled off by the deep reference's layer.", "Energies are electronic ones, extrapolated to no smearing, with no zero-point, thermal or entropy terms and no spin–orbit coupling. They hold for this slab and coverage, and the slab's size wasn't varied for this case."], "values": [{"quantity": "segregation energy to the top atomic layer", "definition": "The neutral slab's energy with the Al atom there, less that with it in the ninth atomic layer, so it's negative where the shallower site is favoured. There is one Al atom to 251 Å² of the face, so neither state is the dilute bulk's. In a covered site the Al atom starts bonded to that site's H.", "eV": {"r²SCAN+rVV10": 0.17, "HSE06-D3(BJ)": 0.21, "rev-vdW-DF2": 0.12, "RPBE": 0.13}, "agreement": "The slab's 3 methods with dispersion agree on the sign, and span 0.09 eV, or 53% of r²SCAN+rVV10's value. RPBE, without dispersion, has the same sign as r²SCAN+rVV10."}, {"quantity": "segregation energy to the second atomic layer", "definition": "As for the value before, at this site.", "eV": {"r²SCAN+rVV10": 0.03, "HSE06-D3(BJ)": 0.05, "rev-vdW-DF2": 0.02, "RPBE": 0.04}, "agreement": "The slab's 3 methods with dispersion agree on the sign, and span 0.03 eV."}, {"quantity": "segregation energy to the third atomic layer (between the dimer rows)", "definition": "As for the value before, at this site.", "eV": {"r²SCAN+rVV10": -0.24, "HSE06-D3(BJ)": -0.22, "rev-vdW-DF2": -0.23, "RPBE": -0.22}, "agreement": "The slab's 3 methods with dispersion agree on the sign, and span 0.02 eV, or 8% of r²SCAN+rVV10's value. RPBE, without dispersion, has the same sign as r²SCAN+rVV10."}, {"quantity": "segregation energy to the third atomic layer (under a dimer row)", "definition": "As for the value before, at this site.", "eV": {"r²SCAN+rVV10": 0.23, "HSE06-D3(BJ)": 0.23, "rev-vdW-DF2": 0.24, "RPBE": 0.23}, "agreement": "The slab's 3 methods with dispersion agree on the sign, and span 0.01 eV, or 4% of r²SCAN+rVV10's value. RPBE, without dispersion, has the same sign as r²SCAN+rVV10."}, {"quantity": "segregation energy to the fourth atomic layer (between the dimer rows)", "definition": "As for the value before, at this site.", "eV": {"r²SCAN+rVV10": -0.12, "HSE06-D3(BJ)": -0.1, "rev-vdW-DF2": -0.12, "RPBE": -0.12}, "agreement": "The slab's 3 methods with dispersion agree on the sign, and span 0.02 eV, or 17% of r²SCAN+rVV10's value. RPBE, without dispersion, has the same sign as r²SCAN+rVV10."}, {"quantity": "segregation energy to the fourth atomic layer (under a dimer row)", "definition": "As for the value before, at this site.", "eV": {"r²SCAN+rVV10": 0.18, "HSE06-D3(BJ)": 0.16, "rev-vdW-DF2": 0.17, "RPBE": 0.17}, "agreement": "The slab's 3 methods with dispersion agree on the sign, and span 0.02 eV, or 11% of r²SCAN+rVV10's value. RPBE, without dispersion, has the same sign as r²SCAN+rVV10."}, {"quantity": "segregation energy to the sixth atomic layer", "definition": "As for the value before, at this site.", "eV": {"r²SCAN+rVV10": -0.01, "HSE06-D3(BJ)": -0.01, "rev-vdW-DF2": -0.01, "RPBE": -0.01}, "agreement": "The slab's 3 methods with dispersion agree on the sign, and span 0.00 eV."}, {"quantity": "segregation energy to the top atomic layer, with that site's H gone to the gas as ½ H₂", "definition": "The energy of the slab with a bare Al atom in its top layer and of half a H₂ molecule, less that of the wholly covered slab with the Al atom in the ninth atomic layer.", "eV": {"r²SCAN+rVV10": -0.15, "HSE06-D3(BJ)": -0.33, "rev-vdW-DF2": -0.14, "RPBE": -0.23}, "agreement": "The slab's 3 methods with dispersion agree on the sign, and span 0.19 eV, or 127% of r²SCAN+rVV10's value. RPBE, without dispersion, has the same sign as r²SCAN+rVV10."}], "notes": ["HSE06-D3(BJ)'s values are less sure, since the program warned of the state “Al in the top atomic layer”, the state “Al in the second atomic layer”, the state “Al in the third atomic layer (between the dimer rows)”, the state “Al in the third atomic layer (under a dimer row)”, the state “Al in the fourth atomic layer (between the dimer rows)”, the state “Al in the fourth atomic layer (under a dimer row)”, the state “Al in the sixth atomic layer” and the state “Al in the ninth atomic layer” (gap may close).", "In HSE06-D3(BJ) the atoms' moments differ much from r²SCAN+rVV10's in the state “Al in the third atomic layer (between the dimer rows)”."], "states": {"about": "All of these are r²SCAN+rVV10's, unless a key names another method. An atom's number is its place in the cell, and a bonded neighbour is any atom within about 1.3 times the sum of the covalent radii, which at a saddle can be a mere contact. Bader's charges are left out where their basins were doubtful, and on a slab with covalent bonds between like atoms, where their signs can mislead. Löwdin's are on another scale, and are too positive by the electrons that their orbitals miss, as their mean shows. Atoms' moments are Hirshfeld's. A slab's gap and edges are those of the whole thin slab at its k-points, surface states and underside included, so they aren't the material's own. Those points omit Γ, so they can overstate even the slab's gap, and serve only to compare states. Where a molecule has no bound empty level, its LUMO is a state of its box. The dipole is the whole cell's, and is positive where its positive end is on top.", "each": [{"state": "Al in the top atomic layer", "formula": "AlSi₂₂₃H₄₈", "forms_relaxed_by_dft": 1, "bonded_neighbours_Å": {"Al11": "H271 1.60, Si23 2.51, Si27 2.52, Si12 2.55"}, "loewdin_charges_e": {"Al11": 0.19, "mean of all atoms": 0.04}, "gap_eV": {"r²SCAN+rVV10": 0.0, "HSE06-D3(BJ)": 0.08}, "dipole_e_Å": -0.52, "positions_Å": "Al11 8.66 7.92 24.37; Si12 11.20 7.92 24.16; Si23 8.03 5.95 22.95; Si27 8.03 9.90 22.94; H271 8.08 7.92 25.85"}, {"state": "Al in the second atomic layer", "formula": "AlSi₂₂₃H₄₈", "forms_relaxed_by_dft": 1, "bonded_neighbours_Å": {"Al23": "Si11 2.47, Si7 2.48, Si38 2.49, Si39 2.49"}, "loewdin_charges_e": {"Al23": 0.06, "mean of all atoms": 0.04}, "gap_eV": {"r²SCAN+rVV10": 0.0, "HSE06-D3(BJ)": 0.08}, "dipole_e_Å": -0.36, "positions_Å": "Si7 8.74 3.86 24.19; Si11 8.73 8.02 24.19; Al23 7.99 5.94 23.07; Si38 5.89 5.94 21.73; Si39 9.88 5.94 21.45"}, {"state": "Al in the third atomic layer (between the dimer rows)", "formula": "AlSi₂₂₃H₄₈", "forms_relaxed_by_dft": 1, "bonded_neighbours_Å": {"Al38": "Si22 2.48, Si23 2.48, Si58 2.48, Si54 2.48"}, "loewdin_charges_e": {"Al38": 0.06, "mean of all atoms": 0.04}, "gap_eV": {"r²SCAN+rVV10": 0.0, "HSE06-D3(BJ)": 0.08}, "dipole_e_Å": -0.26, "positions_Å": "Si22 3.77 5.94 22.96; Si23 8.11 5.94 22.96; Al38 5.94 5.94 21.77; Si54 5.94 3.92 20.32; Si58 5.94 7.95 20.32"}, {"state": "Al in the third atomic layer (under a dimer row)", "formula": "AlSi₂₂₃H₄₈", "forms_relaxed_by_dft": 1, "bonded_neighbours_Å": {"Al39": "Si55 2.44, Si59 2.44, Si24 2.46, Si23 2.46"}, "loewdin_charges_e": {"Al39": 0.06, "mean of all atoms": 0.04}, "moments_muB": {"cell": 0.92}, "gap_eV": {"r²SCAN+rVV10": 0.05, "HSE06-D3(BJ)": 0.16}, "band_edges_from_the_vacuum_eV": {"HSE06-D3(BJ)": {"highest_filled": -5.3, "lowest_empty": -5.14}}, "dipole_e_Å": -0.17, "positions_Å": "Si23 7.96 5.94 22.95; Si24 11.83 5.94 22.95; Al39 9.90 5.94 21.43; Si55 9.90 3.89 20.11; Si59 9.90 7.99 20.11"}, {"state": "Al in the fourth atomic layer (between the dimer rows)", "formula": "AlSi₂₂₃H₄₈", "forms_relaxed_by_dft": 1, "bonded_neighbours_Å": {"Al58": "Si42 2.47, Si38 2.47, Si75 2.47, Si74 2.47"}, "loewdin_charges_e": {"Al58": 0.06, "mean of all atoms": 0.04}, "gap_eV": {"r²SCAN+rVV10": 0.0, "HSE06-D3(BJ)": 0.09}, "dipole_e_Å": -0.15, "positions_Å": "Si38 5.94 5.88 21.75; Si42 5.94 9.96 21.75; Al58 5.94 7.92 20.36; Si74 3.96 7.92 18.87; Si75 7.91 7.92 18.87"}, {"state": "Al in the fourth atomic layer (under a dimer row)", "formula": "AlSi₂₂₃H₄₈", "forms_relaxed_by_dft": 1, "bonded_neighbours_Å": {"Al59": "Si39 2.43, Si43 2.43, Si76 2.43, Si75 2.44"}, "loewdin_charges_e": {"Al59": 0.04, "mean of all atoms": 0.04}, "moments_muB": {"cell": 0.98}, "gap_eV": {"r²SCAN+rVV10": 0.07, "HSE06-D3(BJ)": 0.2}, "band_edges_from_the_vacuum_eV": {"HSE06-D3(BJ)": {"highest_filled": -5.23, "lowest_empty": -5.03}}, "dipole_e_Å": -0.06, "positions_Å": "Si39 9.90 5.86 21.40; Si43 9.90 9.97 21.40; Al59 9.90 7.92 20.10; Si75 7.79 7.92 18.89; Si76 12.01 7.92 18.89"}, {"state": "Al in the sixth atomic layer", "formula": "AlSi₂₂₃H₄₈", "forms_relaxed_by_dft": 1, "bonded_neighbours_Å": {"Al87": "Si102 2.44, Si71 2.45, Si75 2.45, Si103 2.45"}, "loewdin_charges_e": {"Al87": 0.05, "mean of all atoms": 0.04}, "moments_muB": {"cell": 0.81}, "gap_eV": {"r²SCAN+rVV10": 0.04, "HSE06-D3(BJ)": 0.14}, "band_edges_from_the_vacuum_eV": {"HSE06-D3(BJ)": {"highest_filled": -5.18, "lowest_empty": -5.04}}, "dipole_e_Å": 0.03, "positions_Å": "Si71 7.85 3.89 18.92; Si75 7.85 7.98 18.92; Al87 7.89 5.94 17.57; Si102 5.87 5.94 16.18; Si103 9.96 5.94 16.26"}, {"state": "Al in the ninth atomic layer", "formula": "AlSi₂₂₃H₄₈", "forms_relaxed_by_dft": 1, "bonded_neighbours_Å": {"Al139": "Si122 2.45, Si155 2.45, Si151 2.45, Si123 2.45"}, "loewdin_charges_e": {"Al139": 0.05, "mean of all atoms": 0.04}, "moments_muB": {"cell": 0.77}, "gap_eV": {"r²SCAN+rVV10": 0.03, "HSE06-D3(BJ)": 0.13}, "band_edges_from_the_vacuum_eV": {"HSE06-D3(BJ)": {"highest_filled": -5.11, "lowest_empty": -4.98}}, "dipole_e_Å": 0.23, "positions_Å": "Si122 5.87 7.92 14.91; Si123 9.96 7.92 14.96; Al139 7.93 7.92 13.59; Si151 7.92 5.88 12.24; Si155 7.92 9.96 12.24"}, {"state": "Al in the top atomic layer, without that site's H", "formula": "AlSi₂₂₃H₄₇", "forms_relaxed_by_dft": 1, "bonded_neighbours_Å": {"Al11": "Si23 2.42, Si27 2.42, Si12 2.48"}, "loewdin_charges_e": {"Al11": 0.31, "mean of all atoms": 0.04}, "gap_eV": {"r²SCAN+rVV10": 1.04, "HSE06-D3(BJ)": 1.47}, "band_edges_from_the_vacuum_eV": {"r²SCAN+rVV10": {"highest_filled": -4.91, "lowest_empty": -3.87}, "HSE06-D3(BJ)": {"highest_filled": -5.12, "lowest_empty": -3.65}}, "dipole_e_Å": 0.24, "positions_Å": "Al11 8.84 7.92 23.84; Si12 11.30 7.92 24.14; Si23 7.98 5.84 22.93; Si27 7.98 10.00 22.93"}, {"state": "H₂ in the gas", "formula": "H₂", "bonded_neighbours_Å": {"H1": "H2 0.74"}, "loewdin_charges_e": {"H1": 0.04, "mean of all atoms": 0.04}, "homo_lumo_gap_eV": {"r²SCAN+rVV10": 10.91, "HSE06-D3(BJ)": 11.48}}]}, "run_times": ["a run of our DFT code that needed more memory, 8 runs (272 atoms): 424 to 2,047 s each on 16 vCPUs (AMD EPYC, Intel Xeon).", "r²SCAN+rVV10 relaxation in our DFT code, with the learned potential PET-MAD choosing the steps, 8 runs (272 atoms): 286 to 1,294 s each on 32 vCPUs (AMD EPYC, Intel Xeon).", "r²SCAN+rVV10 single point in our DFT code, with a search for lower electronic states, 9 runs (271 to 272 atoms): 411 to 1,310 s each on 16 vCPUs (AMD EPYC, Intel Xeon).", "r²SCAN+rVV10 relaxation in our DFT code, with the learned potential PET-MAD choosing the steps (271 atoms): 101 s on 16 vCPUs (AMD EPYC).", "r²SCAN+rVV10 relaxation of a molecule in our DFT code, with the learned potential PET-MAD choosing the steps (2 atoms): 15 s on 8 vCPUs (AMD EPYC).", "r²SCAN+rVV10 single point of a molecule in our DFT code, with a search for lower electronic states (2 atoms): 18 s on 8 vCPUs (AMD EPYC).", "rev-vdW-DF2 single point in our DFT code, with a search for lower electronic states, 9 runs (271 to 272 atoms): 178 to 700 s each on 16 vCPUs (AMD EPYC, Intel Xeon, Intel Xeon 6975P-C).", "RPBE single point in our DFT code, with a search for lower electronic states, 9 runs (271 to 272 atoms): 105 to 887 s each on 16 vCPUs (AMD EPYC, Intel Xeon).", "HSE06-D3(BJ) single point in our DFT code, with a search for lower electronic states, 9 runs (271 to 272 atoms): 36 to 53 s each on one H100.", "rev-vdW-DF2 single point of a molecule in our DFT code, with a search for lower electronic states (2 atoms): 9 s on 8 vCPUs (AMD EPYC).", "RPBE single point of a molecule in our DFT code, with a search for lower electronic states (2 atoms): 6 s on 8 vCPUs (AMD EPYC).", "HSE06-D3(BJ) single point of a molecule in our DFT code, with a search for lower electronic states (2 atoms): 9 s on 8 vCPUs (AMD EPYC).", "ωB97M-V single point of a molecule in our DFT code, with a search for lower electronic states (2 atoms): 22 s on 8 vCPUs (AMD EPYC)."]}